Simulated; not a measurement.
{"formula": "FePd2F8", "space_group": "C2/m", "property": "phonon spectrum", "method": {"name": "harmonic phonons by finite displacements in r²SCAN+U", "program": "Our DFT code for the forces and phonopy 4.13 for the interpolation, with our own scripts for the force constants and sums", "known_error": "In our tests of r²SCAN, 11 of 136 crystals with a measured structure had an imaginary mode, and in 7 crystals whose lowest mode was at 20i to 73i cm⁻¹, VASP's lay within 9 cm⁻¹ of it."}, "notes": ["The force constants are from frozen waves at 6 distinct wavevectors, on a superlattice that is at least 9 Å across.", "The electrons are smeared by 0.15 eV, which weakens any anomaly that comes from the Fermi surface.", "The zone's boundary is listed only where a wave doubles the cell.", "r²SCAN can invent an imaginary mode in a magnetic metal: in our test it gave a stable ferromagnet (hcp Co) a large one, in two programs.", "The k-points can move a metal's low modes far: in our tests a denser mesh raised one by half in one metal, and made a large imaginary one real in another.", "The dispersion's lines are in the reciprocal axes of the conventional cell, and run from Γ up to the wave that doubles the primitive cell. A point with * is interpolated, which is least sure for the lowest branches, and can make a real mode imaginary. On a superlattice under 10 Å across, a low mode with * can be off by half or more, as one was in our test of HfVGe.", "A negative frequency is an imaginary one.", "Wavevectors q are in the reciprocal axes of the conventional cell.", "The remaining notes are on the crystal's structure and ground state.", "r²SCAN+U can choose the wrong magnetic order, or give one to a crystal that really has none."], "caution": "Some of these results are doubtful; see the notes after them.", "structure": {"cell": {"a": 8.876, "b": 6.619, "c": 4.833, "beta": 97.26}, "sites": [["Fe", "2a", 0, 0, 0], ["Pd", "4i", 0.3735, 0, 0.7485], ["F", "4i", 0.1506, 0, 0.7462], ["F", "4i", 0.4085, 0, 0.2554], ["F", "8j", 0.1197, 0.2001, 0.2296]], "relaxed_in": "r²SCAN+U (U = 2.5 eV on Fe)", "starting_structure": "a calculated one from the Alexandria database"}, "values": {"has_imaginary_modes": true, "most_imaginary_frequency_cm-1": -165, "most_imaginary_at": "q = (1/2, 1/2, 1/2)", "highest_frequency_cm-1": 614, "optical_frequencies_at_gamma_cm-1": [76, 83, 92, 110, 130, 150, 165, 196, 215, 222, 222, 229, 234, 255, 260, 260, 285, 297, 341, 345, 353, 360, 446, 447, 480, 482, 516, 521, 535, 589], "frequencies_at_zone_boundary_cm-1": {"q = (1/2, 1/2, 1/2)": [-165, -25, 68, 80, 96, 104, 107, 112, 116, 130, 160, 171, 179, 194, 219, 226, 242, 249, 260, 275, 298, 316, 334, 360, 376, 405, 414, 494, 502, 514, 522, 536, 605], "q = (1, 0, 1/2)": [-163, -28, 67, 85, 94, 104, 128, 131, 133, 138, 146, 166, 168, 179, 196, 206, 241, 246, 257, 291, 293, 324, 342, 360, 372, 458, 479, 480, 485, 496, 513, 533, 575], "q = (0, 0, 1/2)": [-130, -55, 16, 40, 75, 83, 92, 93, 104, 148, 150, 167, 208, 221, 228, 231, 242, 244, 244, 271, 296, 326, 335, 366, 375, 437, 456, 480, 482, 511, 513, 531, 583], "q = (1/2, 1/2, 0)": [46, 70, 74, 80, 102, 108, 118, 134, 145, 165, 181, 202, 221, 227, 240, 244, 245, 256, 269, 278, 294, 331, 333, 344, 381, 406, 423, 501, 510, 517, 520, 534, 614], "q = (1, 0, 0)": [48, 59, 93, 94, 116, 119, 133, 152, 153, 156, 168, 178, 188, 198, 240, 243, 257, 261, 263, 270, 302, 328, 338, 365, 374, 455, 478, 481, 489, 511, 521, 533, 583]}, "dispersion_cm-1": {"(ζ, 0, 0)": {"ζ = 0": [0, 0, 0, 76, 83, 92, 110, 130, 150, 165, 196, 215, 222, 222, 229, 234, 255, 260, 260, 285, 297, 341, 345, 353, 360, 446, 447, 480, 482, 516, 521, 535, 589], "ζ = 1/2*": [27, 43, 85, 88, 103, 105, 116, 132, 149, 163, 190, 196, 199, 202, 242, 245, 248, 254, 270, 279, 300, 331, 336, 368, 369, 442, 474, 479, 481, 514, 520, 531, 590], "ζ = 1": [48, 59, 93, 94, 116, 119, 133, 152, 153, 156, 168, 178, 188, 198, 240, 243, 257, 261, 263, 270, 302, 328, 338, 365, 374, 455, 478, 481, 489, 511, 521, 533, 583]}, "(0, ζ, 0)": {"ζ = 0": [0, 0, 0, 76, 83, 92, 110, 130, 150, 165, 196, 215, 222, 222, 229, 234, 255, 260, 260, 285, 297, 341, 345, 353, 360, 446, 447, 480, 482, 516, 521, 535, 589], "ζ = 1/2*": [48, 68, 75, 81, 99, 107, 114, 127, 143, 180, 181, 203, 217, 229, 233, 242, 257, 261, 261, 277, 293, 328, 343, 343, 372, 411, 421, 497, 506, 525, 527, 534, 610], "ζ = 1": [48, 59, 93, 94, 116, 119, 133, 152, 153, 156, 168, 178, 188, 198, 240, 243, 257, 261, 263, 270, 302, 328, 338, 365, 374, 455, 478, 481, 489, 511, 521, 533, 583]}, "(0, 0, ζ)": {"ζ = 0": [0, 0, 0, 76, 83, 92, 110, 130, 150, 165, 196, 215, 222, 222, 229, 234, 255, 260, 260, 285, 297, 341, 345, 353, 360, 446, 447, 480, 482, 516, 521, 535, 589], "ζ = 1/4*": [-56, 12, 24, 54, 82, 84, 109, 124, 139, 156, 180, 195, 217, 217, 227, 231, 235, 242, 251, 278, 295, 328, 346, 363, 363, 439, 454, 480, 482, 514, 516, 534, 586], "ζ = 1/2": [-130, -55, 16, 40, 75, 83, 92, 93, 104, 148, 150, 167, 208, 221, 228, 231, 242, 244, 244, 271, 296, 326, 335, 366, 375, 437, 456, 480, 482, 511, 513, 531, 583]}}, "density_of_states": {"bin_width_cm-1": 40, "percent_of_modes": [1, 6, 13, 8, 8, 10, 11, 6, 7, 4, 4, 2, 10, 5, 2, 1], "percent_imaginary": 2.5}, "mean_frequency_cm-1": null, "zero_point_energy_meV_per_atom": null, "vibrational_entropy_J_per_K_mol_atoms": null, "isochoric_heat_capacity_J_per_K_mol_atoms": null}, "ground_state": {"method": "r²SCAN+U", "program": "our DFT code", "energy_above_hull_meV_per_atom": 84, "magnetic_order": "antiferromagnetic", "kind_of_order_is_decided_in_this_method": false}, "notes_on_the_results": {"notes": ["The imaginary modes weren't calculated again with more k-points, although too few can make one where the bands are steep.", "There are imaginary modes at 3 of the 6 wavevectors that were calculated. The lowest calculated mode is 165i cm⁻¹ at q = (1/2, 1/2, 1/2). It has 96% of its kinetic energy on F, and moves the atoms mostly along c. F moves furthest. So the crystal, as calculated, would distort at 0 K, unless zero-point motion prevents it. Heat can make such a structure stable, which harmonic phonons can't show.", "The sums over the modes don't count as values, since they need every mode to be real. With every imaginary mode, which is 2.5% of all, taken as a real one of the same size, the sums over the zone give a mean frequency of 271 cm⁻¹, a zero-point energy of 50.4 meV per atom, and at 298 K an entropy of 25.6 and a heat capacity of 21.1 J/(K·mol of atoms). The lowest gap in the spectrum runs from 302 to 314 cm⁻¹.", "It's calculated as a metal, without LO–TO splitting, so if the real crystal has a gap, the top of each band of modes may be too low.", "The forces are those of its calculated antiferromagnetic order at 0 K.", "The remaining notes are on the crystal's structure and ground state.", "The magnetic order is undecided, since the lowest states are too close to rank with confidence.", "The crystal comes out as a metal with its U, which suits insulators: a U favours moments, and an order of charges or orbitals that would open a gap can be missed."]}, "run_times": {"this_property": ["Our DFT code, r²SCAN+U single point, 92 runs (spin-polarised): from 27 s (22 atoms, 240 k-points) to 2.7 min (44 atoms, 120 k-points) on 16 vCPUs, summing to 2.3 h.", "phonopy, phonon spectrum and thermal properties from given force constants (11 atoms): 3 s on 4 vCPUs (AMD EPYC).", "phonopy, phonon density of states from given force constants (11 atoms): 2 s on 4 vCPUs (AMD EPYC).", "phonopy, phonon dispersion from given force constants (11 atoms): 2 s on 4 vCPUs (AMD EPYC).", "Together these used 37 vCPU-hours."]}}